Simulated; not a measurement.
{"material": "AlN with Zn on 16.7% of the cation sites and Zr on 16.7% of the cation sites, as a (0001) film at -2% biaxial strain", "series": ["AlN with 8 X on cation sites and 8 Zr on cation sites, in a cell of 48 formula units, as a film at -2% strain: the element X changes", "AlN with 8 Zn on cation sites and 8 X on cation sites, in a cell of 48 formula units, as a film at -2% strain: the element X changes", "AlN with n Zn on cation sites and n Zr on cation sites, in a cell of 48 formula units, as a film at -2% strain: the number n changes", "AlN with 8 Zn on cation sites and 8 Zr on cation sites, in a cell of 48 formula units, as a film: the strain changes"], "method": "Plane-wave PAW DFT in our DFT code, with static nuclei, in a neutral periodic cell of 48 formula units, Al32Zn8Zr8N48. Structures were searched with the learned potential PET-MAD, which also proposed the steps, and relaxed on r²SCAN+rVV10's forces at the k-point (¼, ¼, ¼). Values in r²SCAN, PBEsol and LDA are each relaxed again in that functional, on its own lattice, and HSE06's are single points on the r²SCAN+rVV10 structures. Energies, gaps and charges are taken on four k-points that include Γ, after a search for lower electronic states, which also tries spin in the main method, and in the others if the gap is narrow. A gap is between the last filled and the first empty level there, a defect's included. The smooth cutoff is centred at 570 eV, or 510 eV in HSE06. The film is a bulk cell with no surfaces, whose plane is held at this strain from the same composition's stress-free wurtzite phase (positive is tensile). Its height is free. The cations are in one fixed quasi-random arrangement. Coordinations are Hoppe's effective ones, with their weighted bond lengths. The layered structure is the wurtzite's own cell, relaxed with each column's mean buckling held at zero, so it needn't be a minimum. Two cells' levels are lined up by the mean electrostatic potential at their N atoms. There is no vibrational, surface or interface energy.", "known_errors": ["The checks against measurements give mean differences, for r²SCAN+rVV10 unless another method is named. Our marks were set beforehand. A value's is in brackets, and changes between compositions or stresses have to be within 50% of their size, with 80% going the right way.", "The lattice constant a, against AlScN and GaScN films: 0.8% off on 13 values (mark 1%); the changes are 31% off; 9 of 9 go the right way. This met our marks.", "The ratio c/a, against AlScN, AlBN, GaScN and ZnMgO films: 0.9% off on 20 values (mark 1.5%); the changes are 33% off; 12 of 12 go the right way. This met our marks.", "The HSE06 gap, against AlScN, AlBN, AlYN and ZnMgO films: 12% off on 13 values (mark 10%); the changes are 39% off; 7 of 8 go the right way. This missed our marks.", "The dopant's share past which rock salt is lower than wurtzite, against where it first appears in films: 33% off on 4 values (mark 25%). This missed our marks. It's 49% against 35 to 40% in AlScN, 37% against 58% in ZnMgO, and 19% against 30% in AlCrN.", "Other dopants weren't checked, nor the effects of vacancies or strain.", "VASP's r²SCAN+rVV10 differs by 1% on 7 energies (of 339 meV per formula unit on average).", "In undoped crystals, on 33 energies (of 350 meV per formula unit on average), the differences from the RPA are 3% for r²SCAN+rVV10, 5% for r²SCAN, 9% for PBEsol, 6% for LDA and 4% for HSE06.", "A doped cell's stress-free phases are searched twice, the second time harder. So a lower form may remain.", "Another quasi-random arrangement of the dopants changed 36 energies between phases by 5% on average, and 27 meV per formula unit at most."], "energy_over_the_wurtzite_phase_meV_per_formula_unit": {"layered hexagonal (held flat)": {"r²SCAN+rVV10": 444.8, "r²SCAN": 444.9, "PBEsol": 408.0, "LDA": 420.1, "HSE06": 441.2, "methods_agree_on_the_sign": "yes"}}, "lowest_of_these": {"r²SCAN+rVV10": "wurtzite", "r²SCAN": "wurtzite", "PBEsol": "wurtzite", "LDA": "wurtzite", "HSE06": "wurtzite"}, "changes": {"from": "AlN with Zn on 16.7% of the cation sites and Zr on 16.7% of the cation sites, as a (0001) film at 0% biaxial strain", "the layered hexagonal (held flat) phase's energy over the wurtzite phase's, in meV per formula unit": {"r²SCAN+rVV10": 132.5, "r²SCAN": 128.0, "PBEsol": 131.5, "LDA": 137.3, "HSE06": 131.0, "methods_agree_on_the_sign": "yes"}, "the wurtzite phase's gap, in eV": {"r²SCAN+rVV10": -0.06, "r²SCAN": -0.05, "PBEsol": -0.06, "LDA": -0.05, "HSE06": -0.1, "methods_agree_on_the_sign": "yes"}, "the wurtzite phase's last filled and first empty levels, in eV": {"HSE06": [0.0, -0.1]}}, "phases": {"wurtzite": {"search": "PET-MAD relaxed 17 starts, of which 17 kept this phase, and r²SCAN+rVV10 refined 1.", "r²SCAN+rVV10": {"a_A": 3.156, "c_A": 5.15, "c_over_a": 1.632, "mean_u": 0.3794, "least_and_most_buckling_of_a_column_A": [0.41, 0.72], "volume_per_cation_site_A3": 22.21, "by_element": {"Al": {"coordination": 4.0, "bond_A": 1.883, "bader_charge_e": 2.5}, "Zn": {"coordination": 3.9, "bond_A": 2.019, "bader_charge_e": 1.08}, "Zr": {"coordination": 3.9, "bond_A": 2.049, "bader_charge_e": 2.28}, "N": {"coordination": 3.8, "bond_A": 1.921, "bader_charge_e": -2.23}}, "mean_stress_in_the_plane_GPa": -7.3}, "r²SCAN": {"a_A": 3.161, "c_A": 5.159}, "PBEsol": {"a_A": 3.161, "c_A": 5.151}, "LDA": {"a_A": 3.136, "c_A": 5.108}, "gap_eV": {"r²SCAN+rVV10": 2.1, "r²SCAN": 2.13, "PBEsol": 1.77, "LDA": 1.73, "HSE06": 2.88}}, "layered hexagonal (held flat)": {"r²SCAN+rVV10": {"a_A": 3.156, "c_A": 4.808, "c_over_a": 1.523, "mean_u": 0.5, "least_and_most_buckling_of_a_column_A": [0.0, 0.0], "volume_per_cation_site_A3": 20.74, "by_element": {"Al": {"coordination": 3.3, "bond_A": 1.802, "bader_charge_e": 2.51}, "Zn": {"coordination": 3.1, "bond_A": 1.895, "bader_charge_e": 1.08}, "Zr": {"coordination": 3.9, "bond_A": 2.018, "bader_charge_e": 2.29}, "N": {"coordination": 3.2, "bond_A": 1.84, "bader_charge_e": -2.24}}, "mean_stress_in_the_plane_GPa": -34.2}, "r²SCAN": {"a_A": 3.161, "c_A": 4.845}, "PBEsol": {"a_A": 3.161, "c_A": 4.775}, "LDA": {"a_A": 3.136, "c_A": 4.723}, "gap_eV": {"r²SCAN+rVV10": 1.44, "r²SCAN": 1.49, "PBEsol": 1.06, "LDA": 1.0, "HSE06": 2.2}, "last_filled_and_first_empty_levels'_shifts_from_the_wurtzite_phase_eV": {"HSE06": [0.43, -0.24]}}}, "r²SCAN+rVV10_structure_of_the_wurtzite_phase": {"cell_A": [[9.468, 0.0, 0.0], [0.0, 10.933, 0.0], [0.0, 0.0, 10.3]], "fractional_positions": {"Al": "0.9920 0.0102 0.9983; 0.1654 0.2417 0.9995; 0.0026 0.1620 0.2482; 0.9941 0.0074 0.5004; 0.1616 0.2466 0.5027; 0.9987 0.1685 0.7486; 0.1665 0.4091 0.7489; 0.9998 0.6757 0.2627; 0.1626 0.9297 0.2491; 0.9975 0.4988 0.5161; 0.9869 0.6666 0.7482; 0.1633 0.9349 0.7528; 0.3294 0.1661 0.2546; 0.5034 0.4034 0.2496; 0.5065 0.2434 0.5004; 0.3367 0.4913 0.0002; 0.5049 0.7546 0.9894; 0.5015 0.9281 0.2545; 0.5121 0.7574 0.5072; 0.4988 0.9167 0.7464; 0.8303 0.2398 0.9914; 0.6681 0.1571 0.2546; 0.6691 0.9980 0.4995; 0.8336 0.2447 0.5070; 0.6681 0.1603 0.7405; 0.8262 0.4113 0.7464; 0.6596 0.5002 0.9893; 0.8359 0.9251 0.2544; 0.6723 0.4995 0.5125; 0.8333 0.7557 0.5067; 0.6670 0.6684 0.7516; 0.8332 0.9202 0.7494", "Zn": "0.1666 0.4059 0.2556; 0.3408 0.9989 0.0042; 0.3404 0.0090 0.4983; 0.3324 0.1613 0.7403; 0.5024 0.4110 0.7474; 0.3404 0.6677 0.7592; 0.6677 0.9907 0.9990; 0.8221 0.7616 0.0001", "Zr": "0.9978 0.4933 0.9935; 0.1552 0.7644 0.9783; 0.1756 0.7651 0.5184; 0.5013 0.2400 0.9922; 0.3314 0.6682 0.2272; 0.3386 0.4913 0.5007; 0.8362 0.4076 0.2576; 0.6700 0.6713 0.2468", "N": "0.9971 0.0030 0.1859; 0.1632 0.2388 0.1838; 0.9958 0.1694 0.4342; 0.1509 0.4143 0.4499; 0.9967 0.0057 0.6839; 0.1532 0.2525 0.6833; 0.9981 0.1732 0.9355; 0.1787 0.4073 0.9357; 0.9987 0.5159 0.1954; 0.1500 0.7630 0.1909; 0.9983 0.6645 0.4499; 0.1508 0.9262 0.4312; 0.9969 0.4986 0.7018; 0.1523 0.7594 0.7209; 0.9845 0.6620 0.9283; 0.1556 0.9400 0.9335; 0.3330 0.0011 0.2051; 0.5041 0.2409 0.1995; 0.3321 0.1863 0.4358; 0.5248 0.4100 0.4328; 0.3312 0.9839 0.6867; 0.5113 0.2425 0.6797; 0.3218 0.1674 0.9373; 0.4985 0.4216 0.9441; 0.3440 0.4853 0.1890; 0.5042 0.7685 0.1773; 0.3491 0.6741 0.4341; 0.5142 0.9113 0.4348; 0.3213 0.4985 0.6930; 0.5094 0.7513 0.6867; 0.3376 0.6604 0.9735; 0.4985 0.9076 0.9266; 0.6695 0.9984 0.1997; 0.8329 0.2360 0.1805; 0.6733 0.1642 0.4386; 0.8357 0.4153 0.4575; 0.6681 0.9966 0.6830; 0.8334 0.2482 0.6883; 0.6787 0.1615 0.9221; 0.8166 0.4060 0.9362; 0.6610 0.4911 0.1793; 0.8454 0.7605 0.2023; 0.6726 0.6643 0.4486; 0.8363 0.9173 0.4412; 0.6765 0.5069 0.6908; 0.8310 0.7534 0.6888; 0.6590 0.6614 0.9386; 0.8467 0.9229 0.9289"}}, "run_times": ["one phase's search with PET-MAD, and its r²SCAN+rVV10 relaxations in our DFT code, 2 runs (96 atoms): 192 to 258 s each on 8 vCPUs (AMD EPYC).", "one phase's r²SCAN+rVV10 relaxations in our DFT code as a clamped film, with starts and steps from PET-MAD (96 atoms): 238 s on 8 vCPUs (Intel Xeon).", "one route's r²SCAN+rVV10 relaxations and elastic bands in our DFT code, with starts and steps from PET-MAD (96 atoms): 1,014 s on 8 vCPUs (AMD EPYC 9755).", "r²SCAN+rVV10 single points in our DFT code, with a search for lower electronic states and Bader charges (96 atoms): 581 s on 8 vCPUs (AMD EPYC 9755).", "the phases, bands and saddle relaxed again in r²SCAN, in our DFT code, with steps from PET-MAD (96 atoms): 431 s on 8 vCPUs (AMD EPYC 9755).", "r²SCAN single points in our DFT code, with a search for lower electronic states (96 atoms): 297 s on 8 vCPUs (AMD EPYC 9755).", "the phases, bands and saddle relaxed again in PBEsol, in our DFT code, with steps from PET-MAD (96 atoms): 467 s on 8 vCPUs (AMD EPYC 9755).", "PBEsol single points in our DFT code, with a search for lower electronic states (96 atoms): 46 s on 8 vCPUs (AMD EPYC 9755).", "the phases, bands and saddle relaxed again in LDA, in our DFT code, with steps from PET-MAD (96 atoms): 698 s on 8 vCPUs (AMD EPYC 9755).", "LDA single points in our DFT code, with a search for lower electronic states (96 atoms): 53 s on 8 vCPUs (AMD EPYC 9755).", "HSE06 single points in our DFT code, with a search for lower electronic states (96 atoms): 27 s on one H100."]}